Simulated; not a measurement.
{"subject": "A step of wet etching: the Si–N bond of Si(OSi(OH)₃)(OH)₂–NHSiH₃, attacked in water by F⁻ with NH₄⁺, with 3 further water molecules", "context": "The cluster is a free molecule that stands for one site of nitride with silica on it, with no lattice to hold it. The etchant is met in ammonium fluoride. Clusters and etchants are crossed systematically, so this needn't be a workable etch, and one step's rate isn't a film's etch rate.", "cluster_smiles": "O[Si](O)(O)O[Si:1](O)(O)[NH:2][SiH3]", "etchant_smiles": "[F-:3].[NH4+]", "numbered_atoms": "1 is the centre, 2 leaves it, and 3 or an atom like it attacks. Protons on N, O, S and halogens are free to move, so the names are of the starting forms.", "total_charge": 0, "method": {"search": "A learned potential (OrbMol-v2), with a correction for the solvent that we fitted to DFT, searched at random for the complexes, intermediates and saddles, with protons passing directly or by way of the other molecules. It kept only paths on which the named etchant breaks the named bond, though a water may bind the centre too, and which leave the cluster's other bonds whole. So an attack by another of the molecules, on another bond or on a capping group may be faster. Most of that search ran on a quicker network that we taught to copy the potential, which then refined the lowest. All structures are closed shells, so no path by way of radicals, or of the solid's own electrons and holes, was searched.", "structures_and_vibrations": "B3LYP-D4 in PySCF, in a C-PCM continuum of water with SMD's radii (but at least 2 Å for metals), then converged the lowest candidates, followed each saddle downhill to both its ends by relaxations in short steps, and gave the vibrations, by differences of its forces. Its basis is def2-SVP on H to F, and def2-TZVP on heavier atoms without the main groups' f functions, with diffuse functions on N, chalcogens and halogens. Every structure, vibration and energy here is from DFT or beyond. ", "energies": "Final energies are single points by PySCF, in the def2-TZVPD basis with density fitting, in SMD's continuum of water at 25 °C, with SMD18's radii for Br and I and at least 2 Å for each metal. Elements past Kr have def2's scalar-relativistic core potentials, and there is no other relativity, no spin–orbit coupling and no counterpoise correction. The second continuum is C-PCM, with 1.2 times the van der Waals radii (1.32 Å for H, and at least 2.4 Å for metals) and no surface tensions. The values in a vacuum are on the same structures. There most ions with two or more negative charges don't bind their last electrons, which only the basis holds in. CCSD(T) is a composite estimate of its basis limit in a vacuum, with ωB97M-V's solvation energy added: Hartree–Fock in quadruple zeta, MP2's correlation extrapolated from triple and quadruple zeta (both by PySCF), and Psi4's DLPNO-CCSD(T) less its local MP2 in triple zeta, with its normal cut-offs, but for a tight one on pairs and looser ones on triples. The bases are jun-cc-pV(n+d)Z for H, B to F and Al to Cl, cc-pwCVnZ for the d block, and aug-cc-pwCVnZ less its highest diffuse shell for the heavier p block, with core potentials from Cu on. The d block's outer cores and the heavier p block's d shells are correlated, and other cores are frozen. On 14 small reactions of ours, the local approximation was 0.014 eV (0.6% of their mean size) from canonical CCSD(T) on average, and at most 0.04 eV (3%), and bound every complex a little too weakly.", "charges_and_bond_orders": "Charges, Wiberg's bond orders (both in intrinsic atomic orbitals) and frontier levels are ωB97M-V's in SMD. Atoms are numbered by their lines in that point's own structure, and angles are in degrees.", "free_energies": "A free energy adds to each method's energy the zero-point and thermal terms of a rigid rotor and harmonic oscillator, with Grimme's free-rotor entropy for soft modes, at 1 mol/L. Each state is the lowest arrangement that was found for it, with no symmetry number or entropy of conformers, so values are for one bond. Changes of conformer and of hydrogen bonds, the moves of protons away from an intermediate's centre or within the reactants' and products' complexes, and a metal's uptake of water are all taken to be fast.", "barriers_and_rates": "The barrier is the largest rise in free energy along the path, from the separate reactants, their complex, or any intermediate that is reached before that rise's top. B3LYP-D4, with estimated thermal terms, judges which minima off the path are so reached. But where such a minimum seemed deep enough to raise the barrier, and its way in lay within about 30 kJ/mol of that top, ωB97M-V at 25 °C settles it for all methods. Every method's barrier is along the path that is lowest by ωB97M-V, which needn't be its own lowest. Rates are Eyring's, with no tunnelling or recrossing. The continuum is that of pure water at 25 °C at every temperature, which is a rough stand-in for a hot or concentrated bath, and its own entropy is counted in the energy. Bringing molecules together costs a gas's entropy here, so a barrier from the separate reactants probably grows too fast with temperature, by roughly 15 kJ/mol in 100 K, and these rates give no reliable activation energy."}, "known_errors": "These calculations missed their check against measurements, in every method. On 31 measured rates of molecules in water, ωB97M-V's barriers are 13 kJ/mol (17%) off on average, which is over a hundredfold in rate. It orders 49 of 53 clearly different pairs of molecules' rates rightly, but its differences are about as far off as the measured ones are large. Against 19 etch rates of Si, Ge and their compounds, each taken as one site's barrier, it's 27 kJ/mol (30%) off, and orders only 16 of 21 clear pairs rightly, so it doesn't predict selectivities. Its 22 activation energies are 30 kJ/mol (51%) too low on average. No molecule tested an oxidation, fluoride's attack on Si, or any bond of Si or Ge but Si–O, and nothing tested HfO₂, ZrO₂, a low-k film or any III–V compound but AlN. For Si–N bonds, ωB97M-V's barriers are 38 kJ/mol (40%) too low on average against six etch rates of silicon nitride, and they wrongly make it faster than silica in dilute HF. In our own tests, three new searches in place of the one, with an earlier and less thorough way of following them up, moved 102 barriers by 4 kJ/mol (6%) on average, 13 of them by over 10, and by at most 26. Converging and vibrating the structures again in a triple-zeta basis on every atom moved 21 smaller cases' barriers by 1.2 kJ/mol (1.4%) on average, and by at most 4. The forces leave out the grid's response. Adding it, on a finer grid, moved 34 structures' free energies by 0.3 kJ/mol on average (0.4% of a typical barrier), and by at most 3.", "separate_reactants": {"about": "The zero of every level is the cluster alone at 1 mol/L, and the etchant together with its waters at 1 mol/L, each in the continuum. That leaves out the coming together of F⁻ and NH₄⁺ from a dilute bath, whose free energy is −6 kJ/mol by ωB97M-V at 1 mol/L, from three waters round each. The etchant's waters are arranged as in a further search, for forms with fewer hydrogen bonds, whose softer vibrations lower the free energy. ", "cluster": {"centre": "Si6", "centre's_charge": 1.92, "centre's_neighbours": [{"atoms": "Si6–N9", "group": "NH(Si), which leaves", "length_ang": 1.702, "bond_order": 0.79, "charge": -1.21, "hydrogen_bonds_accepted": 0}, {"atoms": "Si6–O5", "group": "O(Si)", "length_ang": 1.635, "bond_order": 0.68, "charge": -1.02, "hydrogen_bonds_accepted": 0, "angle_from_the_leaving_atom": 104}, {"atoms": "Si6–O7", "group": "OH", "length_ang": 1.637, "bond_order": 0.76, "charge": -0.91, "hydrogen_bonds_accepted": 0, "angle_from_the_leaving_atom": 115}, {"atoms": "Si6–O8", "group": "OH", "length_ang": 1.64, "bond_order": 0.75, "charge": -0.91, "hydrogen_bonds_accepted": 0, "angle_from_the_leaving_atom": 115}], "highest_filled_eV": -9.941, "lowest_empty_eV": 0.56, "imaginary_modes_counted_as_real_per_cm": ["16i"]}, "etchant_with_its_waters": {"molecules": "F⁻ + NH₄⁺ + 3 H₂O", "highest_filled_eV": -11.274, "imaginary_modes_counted_as_real_per_cm": ["50i", "33i", "23i", "15i"]}}, "mechanism": "associative: the centre takes a new group, and the bond breaks afterwards", "lowest_path_found": [{"point": "the reactants' complex", "molecules": "Si₃H₉NO₆ + F⁻ + NH₄⁺ + 3 H₂O", "free_energy_at_25_C_kJ_per_mol": {"ωB97M-V": 14.0, "PBE0-D3(BJ)": 3.9, "r²SCAN-D4": 3.0, "LC-ωPBE-D3(BJ)": 16.5, "ωB97M-V in C-PCM": 2.3}, "energy_without_thermal_terms_by_ωB97M-V_kJ_per_mol": -77.7, "centre": "Si6", "centre's_charge": 1.89, "centre's_neighbours": [{"atoms": "Si6–N9", "group": "NH(Si), which leaves", "length_ang": 1.703, "bond_order": 0.78, "charge": -1.2, "hydrogen_bonds_accepted": 0}, {"atoms": "Si6–O5", "group": "O(Si)", "length_ang": 1.645, "bond_order": 0.68, "charge": -1.02, "hydrogen_bonds_accepted": 0, "angle_from_the_leaving_atom": 104}, {"atoms": "Si6–O7", "group": "OH", "length_ang": 1.625, "bond_order": 0.8, "charge": -0.95, "hydrogen_bonds_accepted": 0, "angle_from_the_leaving_atom": 115}, {"atoms": "Si6–O8", "group": "OH", "length_ang": 1.648, "bond_order": 0.73, "charge": -0.91, "hydrogen_bonds_accepted": 1, "angle_from_the_leaving_atom": 110}]}, {"point": "saddle 1", "what": "Between the two ends of its descents, Si6–F11 forms.", "unstable_mode_per_cm": "146i", "that_mode_mostly_changes": ["Si6–F11"], "free_energy_at_25_C_kJ_per_mol": {"ωB97M-V": 50.1, "PBE0-D3(BJ)": 50.8, "r²SCAN-D4": 44.7, "LC-ωPBE-D3(BJ)": 61.4, "ωB97M-V in C-PCM": 37.9}, "energy_without_thermal_terms_by_ωB97M-V_kJ_per_mol": -53.1, "centre": "Si6", "centre's_charge": 1.87, "centre's_neighbours": [{"atoms": "Si6–N9", "group": "NH(Si), which leaves", "length_ang": 1.706, "bond_order": 0.8, "charge": -1.18, "hydrogen_bonds_accepted": 0}, {"atoms": "Si6–O5", "group": "O(Si)", "length_ang": 1.639, "bond_order": 0.7, "charge": -1.02, "hydrogen_bonds_accepted": 0, "angle_from_the_leaving_atom": 119}, {"atoms": "Si6–O7", "group": "OH", "length_ang": 1.691, "bond_order": 0.65, "charge": -0.89, "hydrogen_bonds_accepted": 1, "angle_from_the_leaving_atom": 103}, {"atoms": "Si6–O8", "group": "OH", "length_ang": 1.67, "bond_order": 0.7, "charge": -0.9, "hydrogen_bonds_accepted": 1, "angle_from_the_leaving_atom": 120}, {"atoms": "Si6–F11", "group": "F", "length_ang": 2.265, "bond_order": 0.18, "charge": -0.67, "hydrogen_bonds_accepted": 1, "angle_from_the_leaving_atom": 78}]}, {"point": "intermediate 1", "what": "an adduct", "molecules": "Si₃H₉NO₆F⁻ + NH₄⁺ + 3 H₂O", "free_energy_at_25_C_kJ_per_mol": {"ωB97M-V": 22.4, "PBE0-D3(BJ)": 21.8, "r²SCAN-D4": 17.6, "LC-ωPBE-D3(BJ)": 29.7, "ωB97M-V in C-PCM": 11.6}, "energy_without_thermal_terms_by_ωB97M-V_kJ_per_mol": -85.4, "centre": "Si6", "centre's_charge": 1.86, "centre's_neighbours": [{"atoms": "Si6–N9", "group": "NH(Si), which leaves", "length_ang": 1.733, "bond_order": 0.75, "charge": -1.19, "hydrogen_bonds_accepted": 0}, {"atoms": "Si6–O5", "group": "O(Si)", "length_ang": 1.738, "bond_order": 0.53, "charge": -1.04, "hydrogen_bonds_accepted": 0, "angle_from_the_leaving_atom": 90}, {"atoms": "Si6–O7", "group": "OH", "length_ang": 1.697, "bond_order": 0.66, "charge": -0.88, "hydrogen_bonds_accepted": 1, "angle_from_the_leaving_atom": 122}, {"atoms": "Si6–O8", "group": "OH", "length_ang": 1.714, "bond_order": 0.62, "charge": -0.85, "hydrogen_bonds_accepted": 2, "angle_from_the_leaving_atom": 121}, {"atoms": "Si6–F11", "group": "F", "length_ang": 1.752, "bond_order": 0.47, "charge": -0.67, "hydrogen_bonds_accepted": 0, "angle_from_the_leaving_atom": 91}]}, {"point": "saddle 2", "what": "Between the two ends of its descents, H25 moves from N12 to N9.", "unstable_mode_per_cm": "659i", "that_mode_mostly_changes": ["N12–H25", "N9–H25"], "free_energy_at_25_C_kJ_per_mol": {"ωB97M-V": 48.7, "PBE0-D3(BJ)": 40.9, "r²SCAN-D4": 35.8, "LC-ωPBE-D3(BJ)": 52.8, "ωB97M-V in C-PCM": 33.5}, "energy_without_thermal_terms_by_ωB97M-V_kJ_per_mol": -43.2, "centre": "Si6", "centre's_charge": 1.9, "centre's_neighbours": [{"atoms": "Si6–N9", "group": "NH₂(Si), which leaves", "length_ang": 1.827, "bond_order": 0.56, "charge": -1.03, "hydrogen_bonds_accepted": 0}, {"atoms": "Si6–O5", "group": "O(Si)", "length_ang": 1.706, "bond_order": 0.57, "charge": -1.04, "hydrogen_bonds_accepted": 0, "angle_from_the_leaving_atom": 88}, {"atoms": "Si6–O7", "group": "OH", "length_ang": 1.682, "bond_order": 0.7, "charge": -0.86, "hydrogen_bonds_accepted": 1, "angle_from_the_leaving_atom": 121}, {"atoms": "Si6–O8", "group": "OH", "length_ang": 1.682, "bond_order": 0.69, "charge": -0.86, "hydrogen_bonds_accepted": 1, "angle_from_the_leaving_atom": 117}, {"atoms": "Si6–F11", "group": "F", "length_ang": 1.742, "bond_order": 0.48, "charge": -0.66, "hydrogen_bonds_accepted": 0, "angle_from_the_leaving_atom": 88}], "other_changing_bonds": [{"atoms": "N9–H25", "length_ang": 1.207, "bond_order": 0.52}, {"atoms": "N12–H25", "length_ang": 1.428, "bond_order": 0.33}]}, {"point": "intermediate 2", "what": "an adduct", "molecules": "Si₃H₁₀NO₆F + NH₃ + 3 H₂O", "free_energy_at_25_C_kJ_per_mol": {"ωB97M-V": 19.2, "PBE0-D3(BJ)": 19.6, "r²SCAN-D4": 13.1, "LC-ωPBE-D3(BJ)": 28.4, "ωB97M-V in C-PCM": 8.9}, "energy_without_thermal_terms_by_ωB97M-V_kJ_per_mol": -80.1, "centre": "Si6", "centre's_charge": 1.9, "centre's_neighbours": [{"atoms": "Si6–N9", "group": "NH₂(Si), which leaves", "length_ang": 1.971, "bond_order": 0.42, "charge": -0.94, "hydrogen_bonds_accepted": 0}, {"atoms": "Si6–O5", "group": "O(Si)", "length_ang": 1.641, "bond_order": 0.68, "charge": -1.03, "hydrogen_bonds_accepted": 0, "angle_from_the_leaving_atom": 90}, {"atoms": "Si6–O7", "group": "OH", "length_ang": 1.662, "bond_order": 0.72, "charge": -0.9, "hydrogen_bonds_accepted": 0, "angle_from_the_leaving_atom": 86}, {"atoms": "Si6–O8", "group": "OH", "length_ang": 1.671, "bond_order": 0.7, "charge": -0.89, "hydrogen_bonds_accepted": 1, "angle_from_the_leaving_atom": 87}, {"atoms": "Si6–F11", "group": "F", "length_ang": 1.734, "bond_order": 0.49, "charge": -0.61, "hydrogen_bonds_accepted": 1, "angle_from_the_leaving_atom": 177}]}, {"point": "saddle 3", "what": "Between the two ends of its descents, H20 moves from O8 to N12.", "unstable_mode_per_cm": "789i", "that_mode_mostly_changes": ["O8–H20", "N12–H20"], "free_energy_at_25_C_kJ_per_mol": {"ωB97M-V": 33.1, "PBE0-D3(BJ)": 27.5, "r²SCAN-D4": 17.1, "LC-ωPBE-D3(BJ)": 39.6, "ωB97M-V in C-PCM": 25.6}, "energy_without_thermal_terms_by_ωB97M-V_kJ_per_mol": -60.7, "note": "By ωB97M-V, with the thermal terms, it lies under a neighbouring minimum, and so is no barrier from that side.", "centre": "Si6", "centre's_charge": 1.88, "centre's_neighbours": [{"atoms": "Si6–N9", "group": "NH₂(Si), which leaves", "length_ang": 2.049, "bond_order": 0.36, "charge": -0.94, "hydrogen_bonds_accepted": 0}, {"atoms": "Si6–O5", "group": "O(Si)", "length_ang": 1.662, "bond_order": 0.65, "charge": -1.03, "hydrogen_bonds_accepted": 0, "angle_from_the_leaving_atom": 88}, {"atoms": "Si6–O7", "group": "OH", "length_ang": 1.671, "bond_order": 0.71, "charge": -0.92, "hydrogen_bonds_accepted": 0, "angle_from_the_leaving_atom": 84}, {"atoms": "Si6–O8", "group": "O", "length_ang": 1.622, "bond_order": 0.81, "charge": -1.0, "hydrogen_bonds_accepted": 2, "angle_from_the_leaving_atom": 88}, {"atoms": "Si6–F11", "group": "F", "length_ang": 1.738, "bond_order": 0.48, "charge": -0.62, "hydrogen_bonds_accepted": 1, "angle_from_the_leaving_atom": 175}], "other_changing_bonds": [{"atoms": "O8–H20", "length_ang": 1.239, "bond_order": 0.39}, {"atoms": "N12–H20", "length_ang": 1.261, "bond_order": 0.46}]}, {"point": "intermediate 3", "what": "an adduct", "molecules": "Si₃H₉NO₆F⁻ + NH₄⁺ + 3 H₂O", "free_energy_at_25_C_kJ_per_mol": {"ωB97M-V": 38.4, "PBE0-D3(BJ)": 33.7, "r²SCAN-D4": 24.1, "LC-ωPBE-D3(BJ)": 45.4, "ωB97M-V in C-PCM": 30.9}, "energy_without_thermal_terms_by_ωB97M-V_kJ_per_mol": -61.5, "centre": "Si6", "centre's_charge": 1.86, "centre's_neighbours": [{"atoms": "Si6–N9", "group": "NH₂(Si), which leaves", "length_ang": 2.11, "bond_order": 0.33, "charge": -0.94, "hydrogen_bonds_accepted": 0}, {"atoms": "Si6–O5", "group": "O(Si)", "length_ang": 1.662, "bond_order": 0.65, "charge": -1.03, "hydrogen_bonds_accepted": 0, "angle_from_the_leaving_atom": 87}, {"atoms": "Si6–O7", "group": "OH", "length_ang": 1.672, "bond_order": 0.7, "charge": -0.91, "hydrogen_bonds_accepted": 0, "angle_from_the_leaving_atom": 83}, {"atoms": "Si6–O8", "group": "O", "length_ang": 1.605, "bond_order": 0.89, "charge": -1.07, "hydrogen_bonds_accepted": 2, "angle_from_the_leaving_atom": 89}, {"atoms": "Si6–F11", "group": "F", "length_ang": 1.741, "bond_order": 0.47, "charge": -0.62, "hydrogen_bonds_accepted": 1, "angle_from_the_leaving_atom": 174}]}, {"point": "saddle 4", "what": "Between the two ends of its descents, Si6–N9 breaks.", "unstable_mode_per_cm": "143i", "that_mode_mostly_changes": ["Si6–N9"], "free_energy_at_25_C_kJ_per_mol": {"ωB97M-V": 38.1, "PBE0-D3(BJ)": 34.7, "r²SCAN-D4": 24.9, "LC-ωPBE-D3(BJ)": 47.9, "ωB97M-V in C-PCM": 31.6}, "energy_without_thermal_terms_by_ωB97M-V_kJ_per_mol": -60.5, "note": "By ωB97M-V, with the thermal terms, it lies under a neighbouring minimum, and so is no barrier from that side.", "centre": "Si6", "centre's_charge": 1.88, "centre's_neighbours": [{"atoms": "Si6–N9", "group": "NH₂(Si), which leaves", "length_ang": 2.322, "bond_order": 0.23, "charge": -0.96, "hydrogen_bonds_accepted": 0}, {"atoms": "Si6–O5", "group": "O(Si)", "length_ang": 1.65, "bond_order": 0.67, "charge": -1.02, "hydrogen_bonds_accepted": 0, "angle_from_the_leaving_atom": 85}, {"atoms": "Si6–O7", "group": "OH", "length_ang": 1.662, "bond_order": 0.72, "charge": -0.91, "hydrogen_bonds_accepted": 0, "angle_from_the_leaving_atom": 81}, {"atoms": "Si6–O8", "group": "O", "length_ang": 1.595, "bond_order": 0.92, "charge": -1.07, "hydrogen_bonds_accepted": 2, "angle_from_the_leaving_atom": 85}, {"atoms": "Si6–F11", "group": "F", "length_ang": 1.712, "bond_order": 0.5, "charge": -0.62, "hydrogen_bonds_accepted": 1, "angle_from_the_leaving_atom": 175}]}, {"point": "the products' complex", "molecules": "Si₂H₄O₆F⁻ + SiH₅N + NH₄⁺ + 3 H₂O", "free_energy_at_25_C_kJ_per_mol": {"ωB97M-V": 0.8, "PBE0-D3(BJ)": -9.8, "r²SCAN-D4": -16.4, "LC-ωPBE-D3(BJ)": 8.3, "ωB97M-V in C-PCM": -10.2}, "energy_without_thermal_terms_by_ωB97M-V_kJ_per_mol": -97.6, "centre": "Si6", "centre's_charge": 1.93, "centre's_neighbours": [{"atoms": "Si6–N9", "group": "NH₂(Si), which leaves", "length_ang": 4.949, "bond_order": 0, "charge": -1.0, "hydrogen_bonds_accepted": 1}, {"atoms": "Si6–O5", "group": "O(Si)", "length_ang": 1.631, "bond_order": 0.69, "charge": -1.03, "hydrogen_bonds_accepted": 0}, {"atoms": "Si6–O7", "group": "OH", "length_ang": 1.659, "bond_order": 0.7, "charge": -0.89, "hydrogen_bonds_accepted": 1}, {"atoms": "Si6–O8", "group": "O", "length_ang": 1.574, "bond_order": 1.0, "charge": -1.09, "hydrogen_bonds_accepted": 2}, {"atoms": "Si6–F11", "group": "F", "length_ang": 1.625, "bond_order": 0.6, "charge": -0.6, "hydrogen_bonds_accepted": 0}]}], "barrier": {"at_25_C_kJ_per_mol": {"ωB97M-V": 50.1, "PBE0-D3(BJ)": 50.8, "r²SCAN-D4": 44.7, "LC-ωPBE-D3(BJ)": 61.4, "ωB97M-V in C-PCM": 37.9}, "range_over_the_methods_kJ_per_mol": 23.5, "that_range_as_percent_of_ωB97M-V's_barrier": 47, "by_ωB97M-V_it_runs": "from the separate reactants to saddle 1", "its_parts_by_ωB97M-V_kJ_per_mol": {"energy_in_a_vacuum": -103.6, "the_continuum": 50.5, "zero_point_energy": 26.7, "thermal_enthalpy": -13.4, "minus_T_times_entropy": 89.8}, "the_same_rise_by_the_structures'_B3LYP-D4_kJ_per_mol": 48.0}, "rates": [{"celsius": 25, "barrier_by_ωB97M-V_kJ_per_mol": 50.1, "log10_of_the_rate_per_second_with_1_mol_per_L_of_etchant_with_its_parts_together": {"ωB97M-V": 4.0, "PBE0-D3(BJ)": 3.9, "r²SCAN-D4": 5.0, "LC-ωPBE-D3(BJ)": 2.0, "ωB97M-V in C-PCM": 6.1}}, {"celsius": 80, "barrier_by_ωB97M-V_kJ_per_mol": 65.1, "log10_of_the_rate_per_second_with_1_mol_per_L_of_etchant_with_its_parts_together": {"ωB97M-V": 3.2, "PBE0-D3(BJ)": 3.1, "r²SCAN-D4": 4.0, "LC-ωPBE-D3(BJ)": 1.6, "ωB97M-V in C-PCM": 5.0}}], "net_reaction": {"about": "That bond's reaction with the neutral reagent, between separate molecules in the continuum with no explicit water, each at 1 mol/L but for water, which is pure. Against eight measured equilibria, ωB97M-V's net reactions are 28 kJ/mol (109%) too favourable for the four in which HF replaces a borate's OH, and 6 (47%) off on average for the rest. Against the NBS tables (Wagman et al., J. Phys. Chem. Ref. Data 11, Suppl. 2, 1982), ωB97M-V in SMD hydrates a lone HF 14 kJ/mol (43%) too weakly, and a water 4 kJ/mol (16%) too strongly, which by itself makes the side with HF too high.", "smiles": "F + O[Si](O)(O)O[Si](O)(O)N[SiH3] >> N[SiH3] + O[Si](O)(O)O[Si](O)(O)F", "free_energy_at_25_C_kJ_per_mol": {"ωB97M-V": -68.6, "PBE0-D3(BJ)": -64.0, "r²SCAN-D4": -74.2, "LC-ωPBE-D3(BJ)": -61.9, "CCSD(T)": -69.9, "ωB97M-V in C-PCM": -72.2}, "energy_without_thermal_terms_by_ωB97M-V_kJ_per_mol": -58.9}, "other_saddles_or_held_points": {"about": "These are the structures' own B3LYP-D4 energies, with no thermal terms, above the reactants' complex. None is on the paths above.", "list": [{"between": ["the reactants' complex", "intermediate 2"], "is_a_saddle": true, "energy_kJ_per_mol": 62.4, "changing_bonds_ang": ["Si–F 2.38"]}, {"between": ["the reactants' complex", "intermediate 3"], "is_a_saddle": true, "energy_kJ_per_mol": 63.4, "changing_bonds_ang": ["Si–F 2.30"]}]}, "starts_in_the_search": 10537, "series": ["Si(OH)₂R–NHSiH₃, in which what changes is the group R on the centre", "Si(OSi(OH)₃)(OH)₂–NHSiH₃ with each etchant"], "structures_ang": {"the separate cluster": ["O -2.575 -1.842 -0.080", "Si -1.360 -1.075 -0.852", "O -0.640 -1.980 -2.007", "O -1.985 0.238 -1.595", "O -0.277 -0.688 0.290", "Si 0.190 0.273 1.528", "O 0.645 -0.624 2.820", "O -1.072 1.108 2.158", "N 1.421 1.245 0.867", "Si 2.025 1.239 -0.762", "H -3.312 -2.202 -0.596", "H -0.121 -2.755 -1.745", "H -1.404 0.783 -2.149", "H 1.427 -1.189 2.734", "H -1.462 1.815 1.622", "H 1.875 1.906 1.500", "H 2.972 2.371 -0.892", "H 2.731 -0.025 -1.098", "H 0.921 1.402 -1.743"], "the reactants' complex": ["O 1.494 -0.268 -2.412", "Si 1.124 -0.798 -0.924", "O 2.484 -1.009 -0.027", "O 0.272 -2.188 -1.054", "O 0.287 0.318 -0.086", "Si -1.212 0.951 0.154", "O -2.023 0.083 1.262", "O -2.069 0.886 -1.253", "N -0.911 2.575 0.571", "Si 0.617 3.396 0.548", "F -0.589 -1.263 2.860", "N 1.802 -0.202 2.674", "O -0.281 -3.297 1.281", "O -2.342 -1.713 -1.999", "O -0.345 1.433 -3.402", "H 0.849 0.349 -2.855", "H 3.091 -1.737 -0.231", "H 0.045 -2.652 -0.190", "H -1.481 -0.430 1.941", "H -2.304 -0.031 -1.558", "H -1.705 3.130 0.894", "H 0.364 4.820 0.874", "H 1.570 2.842 1.546", "H 1.270 3.304 -0.782", "H 0.830 -0.625 2.788", "H 2.212 -0.522 1.778", "H 1.736 0.821 2.660", "H 2.405 -0.485 3.453", "H -0.428 -2.544 1.922", "H -1.114 -3.792 1.270", "H -2.415 -1.827 -2.958", "H -1.429 -2.005 -1.776", "H -0.742 1.145 -4.238", "H -1.059 1.335 -2.731"], "saddle 1": ["O -0.728 -0.251 -2.315", "Si 0.354 0.781 -1.626", "O -0.176 2.306 -1.827", "O 1.825 0.631 -2.314", "O 0.441 0.446 -0.032", "Si -0.025 0.847 1.487", "O 0.247 -0.667 2.189", "O -1.684 0.917 1.662", "N 0.977 1.881 2.402", "Si 1.227 3.587 2.236", "F -0.510 2.877 0.607", "N -2.627 -1.035 -0.217", "O 0.150 -2.796 -1.937", "O 2.707 -1.922 -2.446", "O -0.564 -2.796 0.692", "H -0.461 -1.206 -2.319", "H -0.359 2.713 -0.925", "H 2.206 -0.283 -2.400", "H -0.015 -0.764 3.116", "H -2.006 1.788 1.375", "H 1.560 1.415 3.097", "H 2.279 3.877 3.262", "H 1.813 4.035 0.949", "H 0.082 4.453 2.608", "H -2.519 -0.289 0.500", "H -2.072 -1.857 0.098", "H -2.221 -0.699 -1.108", "H -3.613 -1.284 -0.337", "H -0.070 -2.888 -0.975", "H -0.238 -3.567 -2.378", "H 1.841 -2.373 -2.300", "H 2.987 -2.189 -3.335", "H -0.605 -3.603 1.226", "H -0.203 -2.087 1.284"], "intermediate 1": ["O -1.309 -1.780 -1.561", "Si -0.975 -0.155 -1.537", "O 0.108 0.076 -2.745", "O -2.358 0.625 -1.922", "O -0.407 0.259 -0.096", "Si 0.539 1.367 0.851", "O 0.336 2.601 -0.296", "O 1.902 0.344 0.670", "N -0.543 1.168 2.190", "Si -1.974 0.212 2.195", "F 1.542 2.445 1.802", "N 1.073 -2.288 1.217", "O 2.510 -0.754 -1.751", "O 1.155 -3.197 -1.462", "O -2.219 3.176 -1.026", "H -1.885 -2.127 -0.863", "H 1.036 -0.186 -2.531", "H -2.417 1.570 -1.623", "H 0.813 3.411 -0.064", "H 2.681 0.667 1.148", "H -0.327 1.676 3.045", "H -1.733 -1.245 1.996", "H -2.586 0.362 3.546", "H -2.998 0.625 1.202", "H 1.444 -1.318 1.099", "H 0.100 -2.242 1.539", "H 1.108 -2.765 0.284", "H 1.632 -2.806 1.901", "H 3.371 -0.473 -2.095", "H 1.750 -2.449 -1.688", "H 2.406 -0.325 -0.865", "H 0.257 -2.838 -1.628", "H -2.742 3.310 -0.221", "H -1.287 3.053 -0.710"], "saddle 2": ["O -1.904 -1.933 -0.620", "Si -1.452 -0.549 -1.379", "O -0.715 -0.890 -2.813", "O -2.843 0.233 -1.718", "O -0.478 0.303 -0.421", "Si 0.798 1.386 -0.092", "O 0.057 2.633 -0.943", "O 1.949 0.384 -0.800", "N 0.458 1.145 1.687", "Si -1.256 1.041 2.193", "F 2.071 2.481 0.374", "N 1.506 -1.215 2.208", "O 1.648 -2.024 -1.922", "O 0.376 -3.227 0.174", "O -2.586 2.906 -1.480", "H -1.158 -2.492 -0.291", "H 2.426 -2.312 -2.422", "H -2.826 1.224 -1.651", "H 0.547 3.468 -0.926", "H 2.852 0.729 -0.750", "H 0.983 1.807 2.267", "H -1.700 -0.363 2.122", "H -1.284 1.495 3.605", "H -2.111 1.928 1.380", "H 0.944 0.071 1.941", "H 1.340 -1.512 3.172", "H 1.120 -1.937 1.586", "H 2.519 -1.197 2.066", "H 1.880 -1.149 -1.512", "H 0.146 -1.355 -2.720", "H 0.943 -2.963 -0.591", "H 0.399 -4.195 0.199", "H -1.622 2.874 -1.251", "H -3.025 3.208 -0.671"], "intermediate 2": ["O -1.945 0.986 -0.787", "Si -1.269 1.142 0.693", "O -0.721 2.672 0.860", "O -2.335 0.901 1.910", "O -0.048 0.078 0.852", "Si 0.908 -1.096 0.219", "O 1.876 -1.967 1.253", "O 1.019 -1.227 -1.443", "N 2.399 0.188 0.116", "Si 3.149 0.692 1.677", "F -0.346 -2.292 0.290", "N -2.812 -1.424 -1.431", "O 1.339 2.767 -0.951", "O -2.445 -1.836 2.094", "O 0.057 1.156 -2.742", "H 0.502 0.329 -2.462", "H 0.023 2.898 0.251", "H -2.500 -0.059 2.087", "H 1.477 -2.774 1.608", "H -2.319 0.055 -1.050", "H 3.124 -0.208 -0.495", "H 4.231 -0.260 1.992", "H 3.705 2.049 1.473", "H 2.112 0.720 2.723", "H 2.070 1.038 -0.373", "H -2.865 -1.594 -2.438", "H -2.129 -2.081 -1.046", "H -3.723 -1.671 -1.039", "H 1.844 3.524 -1.282", "H 0.944 2.324 -1.745", "H -1.735 -2.083 1.468", "H -3.251 -2.230 1.724", "H -0.750 1.165 -2.179", "H 0.417 -1.880 -1.831"], "saddle 3": ["O -0.101 2.960 2.331", "Si -0.697 1.582 1.671", "O -1.909 1.055 2.627", "O -1.311 1.974 0.204", "O 0.484 0.483 1.526", "Si 1.060 -0.796 0.635", "O 2.144 -1.804 1.410", "O 0.754 -0.818 -0.958", "N 2.725 0.331 0.242", "Si 3.722 -0.242 -1.136", "F -0.265 -1.834 1.068", "N -1.395 -1.764 -1.814", "O -3.312 0.299 -0.747", "O -2.890 -1.236 1.534", "O 0.229 1.602 -1.921", "H 0.324 2.912 3.200", "H -2.341 0.207 2.341", "H -0.707 1.937 -0.594", "H 1.730 -2.589 1.797", "H -0.303 -1.319 -1.366", "H 2.398 1.286 0.061", "H 3.175 0.351 -2.371", "H 5.111 0.231 -0.926", "H 3.704 -1.716 -1.175", "H 3.275 0.396 1.105", "H -1.376 -1.868 -2.831", "H -1.611 -2.678 -1.409", "H -2.157 -1.117 -1.568", "H -2.691 0.999 -0.441", "H -4.151 0.748 -0.929", "H -1.998 -1.584 1.330", "H -3.176 -0.798 0.701", "H 0.515 0.685 -1.635", "H 1.042 2.127 -1.961"], "intermediate 3": ["O -0.054 2.637 0.300", "Si -0.629 1.710 1.523", "O -0.326 2.510 2.922", "O -2.250 1.533 1.490", "O 0.087 0.258 1.503", "Si 0.811 -0.930 0.594", "O 1.880 -1.909 1.426", "O 0.691 -0.902 -1.007", "N 2.482 0.350 0.449", "Si 3.438 0.661 1.925", "F -0.506 -2.035 0.872", "N -1.070 -2.406 -2.162", "O -2.705 0.009 -2.253", "O -2.956 -0.813 0.385", "O -0.286 1.259 -2.009", "H -0.117 2.243 -0.610", "H 0.573 2.835 3.080", "H -2.582 0.671 1.113", "H 1.476 -2.719 1.771", "H -1.848 -1.772 -2.399", "H 3.069 -0.064 -0.282", "H 4.427 -0.425 2.067", "H 4.138 1.961 1.785", "H 2.527 0.723 3.085", "H 2.123 1.218 0.038", "H -0.703 -2.831 -3.018", "H -0.293 -1.806 -1.644", "H -1.416 -3.148 -1.546", "H -3.409 0.536 -2.659", "H -1.895 0.578 -2.254", "H -2.140 -1.330 0.541", "H -2.917 -0.554 -0.565", "H 0.212 1.547 -2.789", "H 0.168 0.407 -1.670"], "saddle 4": ["O -0.061 2.595 0.374", "Si -0.631 1.643 1.578", "O -0.332 2.413 2.994", "O -2.251 1.466 1.544", "O 0.087 0.190 1.529", "Si 0.728 -1.036 0.630", "O 1.848 -1.954 1.444", "O 0.662 -0.970 -0.962", "N 2.563 0.369 0.412", "Si 3.464 0.860 1.844", "F -0.570 -2.115 0.914", "N -1.122 -2.394 -2.222", "O -2.664 0.060 -2.255", "O -3.014 -0.819 0.351", "O -0.216 1.240 -1.955", "H -0.088 2.205 -0.540", "H 0.573 2.710 3.170", "H -2.595 0.625 1.134", "H 1.485 -2.777 1.804", "H -1.870 -1.719 -2.450", "H 3.142 -0.136 -0.263", "H 4.253 -0.299 2.313", "H 4.386 1.990 1.555", "H 2.505 1.295 2.883", "H 2.162 1.161 -0.100", "H -0.748 -2.797 -3.086", "H -0.345 -1.848 -1.670", "H -1.510 -3.146 -1.645", "H -3.346 0.602 -2.678", "H -1.841 0.611 -2.236", "H -2.233 -1.382 0.516", "H -2.934 -0.538 -0.591", "H 0.310 1.526 -2.716", "H 0.202 0.370 -1.620"], "the products' complex": ["O 0.981 2.297 1.838", "Si -0.122 1.203 1.374", "O -1.242 1.160 2.557", "O -0.875 1.597 -0.036", "O 0.596 -0.256 1.174", "Si 0.525 -1.705 0.428", "O -0.676 -2.517 1.234", "O 0.359 -1.674 -1.137", "N 3.315 2.383 0.417", "Si 3.946 0.779 0.109", "F 1.909 -2.437 0.861", "N -2.156 -1.805 -2.056", "O -3.256 0.292 -0.484", "O -2.892 -0.927 2.002", "O 0.375 0.735 -2.215", "H 1.840 2.345 1.313", "H -1.912 0.432 2.469", "H -0.391 1.372 -0.884", "H -0.952 -3.377 0.883", "H -1.138 -1.804 -1.719", "H 3.097 2.926 -0.423", "H 5.319 0.781 -0.464", "H 3.978 0.049 1.397", "H 3.032 0.121 -0.848", "H 3.903 2.970 1.015", "H -2.193 -1.641 -3.067", "H -2.596 -2.708 -1.852", "H -2.670 -1.046 -1.560", "H -2.469 0.876 -0.357", "H -3.990 0.874 -0.729", "H -2.197 -1.580 1.772", "H -3.188 -0.573 1.134", "H 0.455 -0.202 -1.859", "H 1.286 1.059 -2.286"]}, "run_times": ["search by a learned potential (OrbMol-v2) plus a model of solvation (34 atoms): 758 s on 32 vCPUs (AMD EPYC).", "convergence of saddles, with the descents to their ends, by B3LYP-D4 in C-PCM water, in PySCF, 6 runs (34 atoms): 931 to 2,152 s each on 16 vCPUs (AMD EPYC, Intel Xeon).", "relaxation of the lowest candidates by B3LYP-D4 in C-PCM water, in PySCF, 5 runs (34 atoms): 638 to 1,169 s each on 16 vCPUs (AMD EPYC).", "vibrations by B3LYP-D4 in C-PCM water, in PySCF, 9 runs (34 atoms): 1,167 to 2,283 s each on 32 vCPUs (AMD EPYC, Intel Xeon).", "def2-TZVPD single points in PySCF, in four functionals in SMD water, and in ωB97M-V also in C-PCM and a vacuum, 11 runs (34 atoms): 952 to 1,675 s each on 8 vCPUs (AMD EPYC, Intel Xeon).", "search by a learned potential (OrbMol-v2) plus a model of solvation, 3 runs (14 to 19 atoms): 110 to 397 s each on 16 vCPUs (AMD EPYC, Intel Xeon).", "relaxation of the lowest candidates by B3LYP-D4 in C-PCM water, in PySCF, 2 runs (14 to 19 atoms): 283 to 333 s each on 8 vCPUs (AMD EPYC).", "vibrations by B3LYP-D4 in C-PCM water, in PySCF, 2 runs (14 to 19 atoms): 184 to 496 s each on 16 vCPUs (AMD EPYC).", "relaxation of the lowest candidates by B3LYP-D4 in C-PCM water, in PySCF, 3 runs (2 to 15 atoms): 12 to 152 s each on 4 vCPUs (AMD EPYC).", "vibrations by B3LYP-D4 in C-PCM water, in PySCF, 3 runs (2 to 15 atoms): 7 to 250 s each on 4 vCPUs (AMD EPYC).", "search by a learned potential (OrbMol-v2) plus a model of solvation, 2 runs (2 to 7 atoms): 11 to 22 s each on 4 vCPUs (AMD EPYC).", "def2-TZVPD single points in PySCF, in four functionals in SMD water, and in ωB97M-V also in C-PCM and a vacuum, 5 runs (2 to 19 atoms): 11 to 468 s each on 4 vCPUs (AMD EPYC)."]}